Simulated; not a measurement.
{"formula": "CoAl2S4", "space_group": "Fd-3m", "property": "electric field gradients and quadrupole couplings", "method": {"name": "r²SCAN", "program": "dft", "known_error": "In our tests on 74 crystals, none a known magnet or with a U, 83 quadrupole couplings lay typically 10% from the measured ones, but small ones can be far off, and in four salts with nearly degenerate d orbitals Fe's Mössbauer splittings were mostly 1.6 to 3 times too large."}, "notes": ["The gradients are for atoms at rest. Vzz is the tensor's principal value of largest size. A coupling is the size of eQVzz/h, for the isotope's tabulated quadrupole moment Q (Stone, IAEA, INDC(NDS)-0833, 2021).", "The gradients are those of the magnetic state, whose order, uneven filling of the orbitals or slight distortion can give a site a gradient or an asymmetry that the structure's symmetry forbids. Where it makes a site's atoms differ, the largest is given. An NQR line leaves out the hyperfine field of that order, which would split it.", "The remaining notes are on the crystal's structure and ground state.", "r²SCAN can choose the wrong magnetic order, or give one to a crystal that really has none."], "caution": "The crystal's structure or ground state is in some doubt; see the notes after the results.", "values": {"sites": {"Co": {"Vzz_1e21_V_per_m2": 0.128, "asymmetry": 0.13, "isotope": "59Co", "quadrupole_coupling_size_MHz": 1.3, "highest_NQR_line_MHz": 0.279}, "Al": {"Vzz_1e21_V_per_m2": -0.152, "asymmetry": 0.15, "Vzz_axis": "along ⟨111⟩", "isotope": "27Al", "quadrupole_coupling_size_MHz": 0.537, "highest_NQR_line_MHz": 0.16}, "S": {"Vzz_1e21_V_per_m2": 2.18, "asymmetry": 0.02, "isotope": "33S", "quadrupole_coupling_size_MHz": 3.65, "highest_NQR_line_MHz": 1.83}}}, "structure": {"origin_choice": 2, "cell": {"a": 9.968}, "sites": [["Co", "8a", 0.125, 0.125, 0.125], ["Al", "16d", 0.5, 0.5, 0.5], ["S", "32e", 0.2582, 0.2582, 0.2582]], "relaxed_in": "r²SCAN", "starting_structure": "a guess, made by putting other elements into another crystal's structure, and relaxing or resizing it with learned potentials"}, "ground_state": {"method": "r²SCAN", "program": "dft", "energy_above_hull_meV_per_atom": 0, "magnetic_order": "antiferromagnetic"}, "notes_on_the_results": {"notes": ["Among the atoms of Al, Vzz lies along 4 different directions.", "By Löwdin's projections, Al's p orbital along the axis of Vzz holds 0.56 electrons, and the two across it 0.57 each on average. These counts move charge from anions to cations, so they compare only between sites with like neighbours, and to about 0.03 electron. In our tests an imbalance of under 0.2 electron followed the gradient poorly.", "The remaining notes are on the crystal's structure and ground state.", "Without a U, the gap in r²SCAN of a compound with moments on an open d shell can be several times too narrow."]}, "run_times": {"this_property": ["r²SCAN single point with electric field gradients (28 atoms, 96 k-points, spin-polarised): 34 s on 16 vCPUs (AMD EPYC).", "r²SCAN single point (28 atoms, 96 k-points, spin-polarised): 43 s on 16 vCPUs (AMD EPYC).", "Together these used 21 vCPU-minutes."]}}